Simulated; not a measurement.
{"formula": "Zn7Al", "space_group": "I4/mmm", "property": "plasma frequency and Fermi velocity", "method": {"name": "r²SCAN", "program": "The DFT code and BoltzTraP2 26.3.1", "known_error": "In our tests on 28 metals, its plasma frequencies missed the measured ones by 13% in the median and were mostly too high, most of all in the magnets Fe and FeSn, at 1.7 and 2.6 times the measured."}, "notes": ["BoltzTraP2 interpolated the bands from 7560 irreducible k-points. The sums over the Fermi surface are at 300 K, without spin–orbit coupling. The plasma frequency is Drude's, unscreened. All electrons are taken to have one mean free path λ, which isn't calculated. Correlations that make electrons heavier are left out."], "structure": {"cell": {"a": 3.877, "c": 15.534}, "sites": [["Zn", "2a", 0, 0, 0], ["Zn", "4e", 0, 0, 0.2503], ["Zn", "8g", 0, 0.5, 0.1267], ["Al", "2b", 0, 0, 0.5]], "relaxed_in": "r²SCAN", "starting_structure": "a calculated one from the Alexandria database"}, "values": {"plasma_frequency_eV": 11.19, "rms_fermi_velocity_1e5_m_per_s": 15.5, "resistivity_times_mean_free_path_1e-16_ohm_m2": 6.24, "lowest_plasma_frequency_eV": 10.82, "highest_plasma_frequency_eV": 11.37, "resistivity_times_mean_free_path_along_best_axis_1e-16_ohm_m2": 6.09, "resistivity_times_mean_free_path_along_worst_axis_1e-16_ohm_m2": 6.57}, "ground_state": {"method": "r²SCAN", "program": "dft", "energy_above_hull_meV_per_atom": 36, "magnetic_order": "none"}, "notes_on_the_results": {"notes": ["The plasma frequency is 11.37 eV in the ab plane and 10.82 along c, with a root mean square of 11.19. On their own k-mesh, these sums have 0.29 states per eV and atom at the Fermi level.", "The resistivity times λ is 6.09 × 10⁻¹⁶ Ω m² in the ab plane and 6.57 along c, with a harmonic mean of 6.24."]}, "run_times": {"this_property": ["r²SCAN single point with band energies, 2 runs (8 atoms, 400 k-points): 8 s (bands at 65 k-points) and 13 s (bands at 161 k-points) on 4 vCPUs (Intel Xeon).", "r²SCAN single point with band energies, 19 runs (8 atoms, 400 k-points): from 5 s (bands at 387 k-points) to 24 s (bands at 890 k-points) on 16 vCPUs, summing to 3.7 min.", "BoltzTraP2, band interpolation and Boltzmann transport, 5 runs (8 atoms, 7 bands): from 13 s (387 irreducible k-points) to 62 s (2,669 irreducible k-points) on 4 vCPUs (Intel Xeon), summing to 2.1 min.", "BoltzTraP2, band interpolation and Boltzmann transport (8 atoms, 7 bands, 7,560 irreducible k-points): 4.8 min on 32 vCPUs (AMD EPYC).", "Together these used 3.7 vCPU-hours."]}}